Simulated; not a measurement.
{"formula": "K3NpTi2Se6", "space_group": "C2/m", "property": "effective masses", "method": {"name": "r²SCAN+rVV10 without spin–orbit coupling or phonons, as the bare bands' conductivity masses, averaged over each edge's carriers at 300 K", "program": "The DFT code and BoltzTraP2 26.3.1", "known_error": "Our tests don't cover masses that fail their checks, or that are from a gap under 0.1 eV."}, "notes": ["In reality an actinide's 5f bands are much changed by spin–orbit coupling and by correlation, which are left out, so the figures for any edge that is made of them are only a rough guide.", "The remaining notes are on the crystal's structure and ground state.", "A partly filled 5f shell has several states in r²SCAN, and a calculation can end in one that is up to 0.1 eV per atom above the lowest, with another gap and another ranking of the magnetic orders.", "The ground state's moments on neptunium are the spins alone, without the orbital moments that spin–orbit coupling brings. The real moments on neptunium, and their order, may be quite different, or they may vanish.", "r²SCAN puts the filled 5f levels of neptunium too high and the empty ones too low, so the real gap may be much wider than r²SCAN's.", "r²SCAN+rVV10 can choose the wrong magnetic order, or give one to a crystal that really has none."], "caution": "Some of these results are doubtful; see the notes after them.", "values": {"electron_mass_mₑ": null, "hole_mass_mₑ": null}, "structure": {"cell": {"a": 6.9, "b": 12.06, "c": 7.864, "beta": 106.83}, "sites": [["K", "2a", 0, 0, 0], ["K", "4g", 0, 0.3397, 0], ["Np", "2d", 0, 0.5, 0.5], ["Ti", "4h", 0, 0.1674, 0.5], ["Se", "4i", 0.2072, 0, 0.6951], ["Se", "8j", 0.251, 0.323, 0.6991]], "relaxed_in": "r²SCAN+rVV10", "starting_structure": "a calculated one from the Alexandria database"}, "ground_state": {"method": "r²SCAN+rVV10", "program": "dft", "energy_above_hull_meV_per_atom": 28, "magnetic_order": "ferromagnetic", "kind_of_order_is_decided_in_this_method": false}, "notes_on_the_results": {"notes": ["Carrier masses, by BoltzTraP2 on the DFT code's bands in r²SCAN+rVV10 without spin–orbit coupling, whose gap is 0.08 eV. They are averaged over the carriers in all of a band edge's valleys at 300 K, with one relaxation time. Below, k is in the reciprocal axes of the conventional cell. The figures in these notes are only a guide, and aren't given as values.", "Electrons, whose edge lies at the zone-boundary point k = (0.5, 0.5, −0.5): 0.26 mₑ at 5° from a, 1.16 along b and 1.92 at 5° from the normal to the ab plane, with a harmonic mean of 0.57. Their density-of-states mass, that of one band with both spins which would hold as many carriers as all their valleys do, is 0.91 mₑ. At the edge's own wavevector, the next band of its spin lies 0.61 eV higher. Among the states within 0.1 eV of the edge, that vertical distance falls to about 0.16 eV. The other spin's edge lies about 0.62 eV higher.", "Holes, whose edge lies at a point near k = (0.31, 0.67, 0.13): 1.77 mₑ at 4° from a, 2.26 along b and 12.7 at 4° from the normal to the ab plane, with a harmonic mean of 2.76. Their density-of-states mass, that of one band with both spins which would hold as many carriers as all their valleys do, is 4.45 mₑ. At the edge's own wavevector, the next band of its spin lies 0.19 eV lower. Among the states within 0.1 eV of the edge, that vertical distance falls to about 0.01 eV. The other spin's edge lies about 1.24 eV lower.", "With a gap under 0.1 eV the masses are unsure, since a slight error in the levels could close it, or change a light mass greatly.", "The remaining notes are on the crystal's structure and ground state.", "The magnetic order is undecided, since an order that lay near or below parallel spins in rougher runs has no final run on this structure."]}, "run_times": {"this_property": ["r²SCAN+rVV10 single point with band energies, 7 runs (12 atoms, 294 k-points, spin-polarised): from 2.6 min (bands at 55 k-points) to 6.2 min (bands at 264 k-points) on 16 vCPUs (Intel Xeon), summing to 28 min.", "BoltzTraP2, band interpolation and Boltzmann transport (12 atoms, 7 bands, 682 irreducible k-points): 29 s on 4 vCPUs (AMD EPYC).", "Together these used 7.4 vCPU-hours."]}}